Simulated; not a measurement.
{"formula": "WNi2Cu", "space_group": "P4/mmm", "property": "plasma frequency and Fermi velocity", "method": {"name": "r²SCAN", "program": "The DFT code and BoltzTraP2 26.3.1", "known_error": "In our tests on 28 metals, its plasma frequencies missed the measured ones by 13% in the median and were mostly too high, most of all in the magnets Fe and FeSn, at 1.7 and 2.6 times the measured."}, "notes": ["BoltzTraP2 interpolated the bands from 385 irreducible k-points. The sums over the Fermi surface are at 300 K, without spin–orbit coupling. The plasma frequency is Drude's, unscreened. All electrons are taken to have one mean free path λ, which isn't calculated. Correlations that make electrons heavier are left out."], "structure": {"cell": {"a": 2.652, "c": 6.832}, "sites": [["W", "1a", 0, 0, 0], ["Ni", "2h", 0.5, 0.5, 0.2632], ["Cu", "1b", 0, 0, 0.5]], "relaxed_in": "r²SCAN", "starting_structure": "a calculated one from the Alexandria database"}, "values": {"plasma_frequency_eV": 5.57, "rms_fermi_velocity_1e5_m_per_s": 5.23, "resistivity_times_mean_free_path_1e-16_ohm_m2": 9.1, "lowest_plasma_frequency_eV": 5.21, "highest_plasma_frequency_eV": 5.74, "resistivity_times_mean_free_path_along_best_axis_1e-16_ohm_m2": 8.59, "resistivity_times_mean_free_path_along_worst_axis_1e-16_ohm_m2": 10.3}, "ground_state": {"method": "r²SCAN", "program": "dft", "energy_above_hull_meV_per_atom": 93, "magnetic_order": "none"}, "notes_on_the_results": {"notes": ["The plasma frequency is 5.74 eV in the ab plane and 5.21 along c, with a root mean square of 5.57. On their own k-mesh, these sums have 0.52 states per eV and atom at the Fermi level.", "The resistivity times λ is 8.59 × 10⁻¹⁶ Ω m² in the ab plane and 10.3 along c, with a harmonic mean of 9.10."]}, "run_times": {"this_property": ["r²SCAN single point with band energies, 3 runs (4 atoms, 968 k-points): from 11 s (bands at 147 k-points) to 17 s (bands at 320 k-points) on 4 vCPUs (Intel Xeon), summing to 40 s.", "BoltzTraP2, band interpolation and Boltzmann transport, 2 runs (4 atoms, 7 bands): 12 s (147 irreducible k-points) and 14 s (385 irreducible k-points) on 4 vCPUs (AMD EPYC).", "Together these used 4.4 vCPU-minutes."]}}